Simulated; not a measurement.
{"formula": "La3SiO2N3", "space_group": "Fmm2", "property": "large polarons", "method": {"name": "r²SCAN, by Fröhlich's model and Feynman's solution of it, from the band masses, the Born charges and the vibrations at Γ", "program": "dft", "known_error": "In our tests on six simple semiconductors and halides, the electrons' coupling lay within 20% of the value that follows from measurements in five (listed by Devreese, arXiv:cond-mat/0004497) and was half of it in CuCl (whose measured phonon we took from memory), and holes, edges of d or f bands and compounds of Pb, Bi or Po weren't tested."}, "notes": ["Masses are in electron masses, at the polar phonons' energy from each band edge, and α is the Fröhlich coupling. The model leaves out short-range forces, which can trap a carrier whatever its α.", "Here k is in the reciprocal vectors of the cell that is given.", "The remaining notes are on the crystal's structure and ground state.", "The gap in r²SCAN is typically 20 to 30% too narrow, by our tests."], "caution": "Some of these results are doubtful; see the notes after them.", "structure": {"cell": {"a": 9.701, "b": 11.125, "c": 9.554}, "sites": [["La", "4a", 0, 0, 0], ["La", "4a", 0, 0, 0.3452], ["La", "8b", 0.25, 0.25, 0.417], ["La", "8d", 0.1783, 0, 0.6773], ["Si", "8c", 0, 0.2477, 0.1804], ["O", "8c", 0, 0.1543, 0.5406], ["O", "8d", 0.2424, 0, 0.4273], ["N", "8c", 0, 0.1511, 0.8174], ["N", "16e", 0.1403, 0.1514, 0.1787]], "relaxed_in": "r²SCAN", "starting_structure": "a calculated one from the Materials Project"}, "values": {"electron_frohlich_coupling": null, "electron_polaron_binding_meV": null, "electron_polaron_mass_m_e": null, "hole_frohlich_coupling": 2.45, "hole_polaron_binding_meV": 130, "hole_polaron_mass_m_e": 1.7, "mean_longitudinal_polar_phonon_meV": 51}, "ground_state": {"method": "r²SCAN", "program": "dft", "energy_above_hull_meV_per_atom": 26, "magnetic_order": "none"}, "notes_on_the_results": {"notes": ["ε∞ is 6.33 and ε₀ is 56.9, and 1/ε∞ − 1/ε₀, as a mean over directions, is 0.140. The longitudinal polar modes that screen most lie between 25 and 110 meV. One mean stands for them only roughly.", "Electrons, at the zone-boundary point k = (0, 0, 1): the conductivity mass is 1.5, and α uses ⟨√m⟩² = 1.6. Summed over the polar modes, α is 2.96, and with a mean phonon of 51 meV the length √(ħ/2mω) is 6.9 Å. The polaron is bound by 158 meV, and its mass is 3.0. With the band's anisotropy, the coupling is taken to add to the polaron's mass as α = 3.32 would in a round band. By direction and band, the masses run from about 0.85 to 2.7 or more, so one mass stands for them only roughly. None of these numbers for the electrons counts as a value, since in r²SCAN another valley at the zone-boundary point k = (1, 0, 0), or a flat stretch of the band, lies within 0.05 eV of their edge, and the model leaves that out.", "Holes, at the zone-boundary point k = (1, 0, 0): the conductivity mass is 0.96, and α uses ⟨√m⟩² = 1.1. Summed over the polar modes, α is 2.45, and with a mean phonon of 51 meV the length √(ħ/2mω) is 8.3 Å. The polaron is bound by 130 meV, and its mass is 1.7. With the band's anisotropy, the coupling is taken to add to the polaron's mass as α = 2.82 would in a round band. By direction and band, the masses run from about 0.64 to 3.2 or more, so one mass stands for them only roughly."]}, "run_times": {"this_property": ["r²SCAN DFPT Γ-point phonons, permittivity and Born charges with their ground state (18 atoms, 4×4×4 k-mesh, further k-points of its own for the field's response): 3.4 min on 4 vCPUs (Intel Xeon 6975P-C).", "r²SCAN DFPT Γ-point phonons with their ground state (18 atoms, 245 k-points): 2.8 min on 16 vCPUs (Intel Xeon).", "r²SCAN single point with band energies, 4 runs (18 atoms, 32 k-points): from 8 s (bands at 4 k-points) to 41 s (bands at 56 k-points) on 4 vCPUs, summing to 89 s.", "Together these used 65 vCPU-minutes."]}}